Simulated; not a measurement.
{"material": "amorphous SiO₂/largely crystalline HfO₂ with an oxide layer of B, at 3.6×10¹⁴ cations/cm²", "family": "thinner and thicker dipole layers between amorphous silica and largely crystalline hafnia", "design": {"dopant": "B", "codopant": null, "share": 50, "cations": 4}, "added_cations_1e14_per_cm2": {"B": 3.63}, "method": "Learned potentials made this structure. NEP89 quenched the two films, and PET-MAD relaxed them, and then, with every mass set to 25 u, melted the middle of the stack at 5000 K, held it at 3200 K for 4.5 ps, cooled it to 1400 K in 9 ps and then to 100 K, and relaxed it. r²SCAN at 500 eV (PAW, Γ point, dipole correction) then relaxed it for up to 12 steps, towards 0.12 eV/Å. Atoms tagged 0 stayed where the potentials put them, and those tagged 2 moved as one body. The undoped stacks' and crystalline oxides' values were calculated beforehand in the DFT code, with the same PAW files. A threshold shift is the vacuum step of a blank, which is the same stack with a layer of HfO₂, less this stack's. The blank's layer has as many cations as this one. What HSE06 adds to the blank is taken from a blank with eight. No cell was tested for whether bonds still join the silica to the hafnia.", "check_against_measurements": "At this dose the method failed its check. With La, Al and Y, mean shifts from the blank were 0.165 V off, where predicting no shift gives 0.166, though the three came out in the measured order. From the stack with no layer, which wasn't the check's zero, they were 0.05 V off. The measured values were interpolated or scaled from other doses, and the other elements and quantities are unchecked at this one. No measured shift was compared for B.", "limits": "There is no silicon channel, gate metal or fixed charge, and the layer was put at the interface by hand. The potentials have no explicit long-range electrostatics. PET-MAD's energies favour large dipoles more than r²SCAN's do, so it probably exaggerates differences between layers. The slab's free faces can set its gap. The melt's height is fixed by an assumed volume for each oxide, which the added thickness mostly repeats.", "note": "This is one small glass. Its step scatters from glass to glass by 0.6 to 1.2 V, depending on the layer, so only the mean of many is a prediction. A state's shares are as the DFT code divides it among the atoms, and another division would give other shares.", "zero_of_the_shifts": "The blank only adds HfO₂ to HfO₂, which should shift nothing, yet its vacuum step lies 0.21 ± 0.05 V from that of the stack with no layer, for an unknown cause. So the zero of these shifts is unsure by about that much, and those from the blank were mostly more negative than the measured ones. This layer's mean shift is negative from the blank and positive from the stack with no layer, so the calculation doesn't show which way it moves a threshold.", "threshold_shift_of_all_cells_V": {"mean": -0.098, "standard_error": 0.08, "cells": 127, "mean_from_the_stack_with_no_layer": 0.111}, "r2SCAN": {"vacuum_step_hafnia_less_silica_eV": 0.085, "slab_gap_eV": 2.937, "highest_filled_state_shares": {"Si": 0.0, "O": 0.94, "Hf": 0.05, "B": 0.01}, "lowest_empty_state_shares": {"Si": 0.44, "O": 0.56, "Hf": 0.0, "B": 0.0}, "threshold_shift_V": -1.687, "largest_force_left_eV_per_angstrom": 0.06, "dopants": {"B": {"effective_coordination_number": 2.98, "oxygen_bond_angstrom": 1.368, "share_of_its_oxygens_on_Si": 0.25, "share_of_its_oxygens_on_Hf": 0.75}}, "Si_O_Si_bridges": 43, "oxygens_on_one_Si": 9, "O_O_bonds": 0}, "structure_from_the_learned_potentials": {"cell_angstrom": [10.5, 10.5, 28.0], "elements": "Si Si O O Si O O Si O Si Si Si O O O O Si Si O O O O Si O O O O O Si O Si O O O O O Si O Si O Si O O O O O O O O O Si O Si Si Si Si O Si O O O O O Si Si O O O O O O Si O O O O O O Hf O O O O O Hf O O Hf O Hf O O Hf O O O Hf Hf O Hf Hf O O Hf O O O O Hf Hf O Hf Hf Hf O O O O Hf O O O O O O O Hf O Hf Hf O O Hf O O O O Hf Hf Hf O Hf O O B O O O B O O O B B", "tags": "1001111011100101110100101010010110101001110001111110100011100001001110101122122121122222211111211212222112122221212111122211111121222121212111221111111111", "positions_angstrom": [[5.549, 2.736, 13.085], [10.06, 7.42, 6.491], [2.42, 7.739, 7.629], [3.43, 7.975, 9.958], [9.585, 4.765, 13.434], [0.606, 3.435, 9.708], [6.838, 4.544, 10.721], [6.4, 3.985, 7.037], [4.391, 1.943, 12.245], [2.764, 1.705, 12.185], [7.783, 0.83, 12.315], [7.18, 6.887, 6.184], [9.618, 8.591, 7.542], [5.349, 2.584, 14.677], [2.889, 2.609, 8.553], [0.59, 9.672, 10.078], [0.827, 3.954, 11.261], [7.792, 4.964, 9.584], [6.654, 5.325, 6.094], [0.673, 5.629, 11.154], [2.307, 5.9, 5.833], [6.117, 7.909, 5.454], [5.313, 4.983, 11.209], [0.992, 3.598, 7.027], [4.284, 4.349, 10.138], [8.722, 7.001, 5.625], [8.846, 5.847, 12.44], [6.251, 1.048, 8.601], [8.091, 9.01, 7.907], [5.286, 4.32, 12.658], [3.432, 8.661, 8.479], [2.37, 0.933, 10.77], [2.286, 0.911, 13.495], [0.709, 1.144, 8.474], [5.592, 9.108, 9.952], [4.889, 4.062, 7.606], [9.749, 6.447, 11.233], [2.571, 5.163, 8.308], [4.986, 8.916, 6.079], [0.591, 9.447, 12.738], [1.647, 0.227, 9.499], [6.035, 8.074, 14.414], [0.806, 8.001, 5.586], [0.138, 6.085, 7.251], [6.625, 2.439, 6.456], [5.066, 4.181, 18.143], [6.653, 0.466, 11.222], [8.996, 5.912, 9.796], [10.148, 3.643, 12.362], [9.582, 8.029, 11.203], [4.749, 8.1, 10.891], [2.778, 10.134, 8.472], [10.206, 9.549, 11.434], [1.266, 2.675, 8.362], [3.678, 4.028, 8.673], [6.469, 0.862, 6.976], [5.336, 6.589, 11.111], [4.641, 8.786, 13.921], [7.106, 2.301, 12.691], [7.447, 4.266, 8.236], [7.717, 10.283, 6.92], [4.834, 8.659, 7.685], [3.55, 8.438, 5.392], [6.564, 10.371, 9.77], [1.484, 5.181, 7.082], [7.299, 7.582, 7.67], [2.133, 3.238, 11.896], [7.952, 9.617, 9.368], [8.579, 3.975, 14.411], [5.354, 0.035, 6.051], [4.645, 8.794, 12.298], [2.321, 7.546, 6.014], [9.179, 0.354, 11.548], [6.585, 0.408, 16.203], [3.571, 4.356, 22.557], [6.016, 7.85, 22.605], [2.544, 10.078, 16.525], [6.336, 6.098, 20.792], [7.453, 0.85, 21.072], [2.259, 7.913, 18.943], [3.615, 6.095, 20.596], [0.154, 0.351, 15.463], [2.77, 6.047, 17.071], [8.87, 9.598, 20.596], [7.453, 4.349, 21.078], [8.824, 7.851, 22.553], [3.57, 0.851, 22.548], [2.204, 7.847, 21.074], [6.011, 0.846, 22.597], [1.184, 6.143, 18.248], [4.704, 10.318, 14.409], [9.988, 4.959, 18.677], [9.429, 9.522, 18.668], [0.588, 7.895, 14.993], [8.817, 0.852, 22.549], [2.377, 0.971, 18.887], [8.568, 0.414, 15.508], [10.118, 6.098, 22.181], [7.653, 8.159, 18.827], [2.204, 4.35, 21.079], [4.869, 9.596, 22.176], [6.335, 2.6, 20.79], [1.09, 9.599, 20.794], [4.622, 6.366, 17.479], [3.182, 8.294, 14.346], [6.015, 4.345, 22.608], [8.47, 4.492, 16.753], [8.863, 2.604, 20.596], [4.867, 6.097, 22.184], [2.201, 0.85, 21.077], [3.614, 2.606, 20.598], [8.613, 6.5, 17.585], [7.456, 7.848, 21.078], [3.511, 2.853, 18.513], [1.085, 6.098, 20.787], [0.473, 3.035, 17.118], [10.194, 7.699, 18.444], [7.923, 0.052, 13.711], [9.346, 3.149, 18.253], [8.822, 4.356, 22.554], [3.617, 9.596, 20.592], [1.084, 2.599, 20.787], [4.822, 0.513, 17.98], [4.896, 8.37, 17.858], [2.268, 4.289, 18.963], [8.538, 2.322, 16.177], [1.216, 1.255, 16.966], [10.244, 0.82, 18.281], [10.116, 9.598, 22.183], [3.286, 9.589, 18.338], [0.766, 7.846, 22.604], [0.76, 0.85, 22.606], [4.866, 2.599, 22.183], [7.634, 0.526, 18.972], [0.764, 4.346, 22.604], [7.368, 3.809, 18.933], [3.573, 7.849, 22.546], [6.549, 9.799, 17.903], [10.115, 2.599, 22.181], [1.595, 9.545, 14.417], [3.136, 2.255, 16.654], [4.712, 1.103, 15.815], [6.34, 9.597, 20.784], [8.863, 6.1, 20.596], [6.407, 7.116, 15.333], [7.647, 7.067, 15.899], [6.631, 5.863, 18.11], [5.388, 6.275, 15.735], [6.4, 4.549, 18.37], [10.498, 6.195, 16.51], [0.196, 5.622, 14.23], [8.492, 9.489, 16.888], [8.512, 3.631, 15.722], [0.287, 6.616, 15.218]]}, "structure_after_r2SCAN": {"cell_angstrom": [10.5, 10.5, 28.0], "elements": "Si Si O O Si O O Si O Si Si Si O O O O Si Si O O O O Si O O O O O Si O Si O O O O O Si O Si O Si O O O O O O O O O Si O Si Si Si Si O Si O O O O O Si Si O O O O O O Si O O O O O O Hf O O O O O Hf O O Hf O Hf O O Hf O O O Hf Hf O Hf Hf O O Hf O O O O Hf Hf O Hf Hf Hf O O O O Hf O O O O O O O Hf O Hf Hf O O Hf O O O O Hf Hf Hf O Hf O O B O O O B O O O B B", "tags": "1001111011100101110100101010010110101001110001111110100011100001001110101122122121122222211111211212222112122221212111122211111121222121212111221111111111", "positions_angstrom": [[5.496, 2.776, 13.077], [10.06, 7.42, 6.491], [2.42, 7.739, 7.629], [3.397, 7.976, 9.946], [9.55, 4.861, 13.415], [0.593, 3.452, 9.696], [6.814, 4.658, 10.692], [6.4, 3.985, 7.037], [4.359, 1.981, 12.213], [2.729, 1.771, 12.166], [7.731, 0.859, 12.308], [7.18, 6.887, 6.184], [9.618, 8.591, 7.542], [5.24, 2.667, 14.658], [2.889, 2.609, 8.553], [0.574, 9.698, 10.074], [0.815, 4.015, 11.242], [7.793, 5.011, 9.56], [6.654, 5.325, 6.094], [0.659, 5.684, 11.101], [2.307, 5.9, 5.833], [6.117, 7.909, 5.454], [5.289, 5.038, 11.212], [0.992, 3.598, 7.027], [4.285, 4.39, 10.121], [8.722, 7.001, 5.625], [8.814, 5.886, 12.361], [6.251, 1.048, 8.601], [8.091, 9.01, 7.907], [5.263, 4.357, 12.645], [3.432, 8.661, 8.479], [2.352, 0.969, 10.761], [2.206, 1.037, 13.49], [0.709, 1.144, 8.474], [5.557, 9.117, 9.969], [4.889, 4.062, 7.606], [9.737, 6.505, 11.184], [2.571, 5.163, 8.308], [4.986, 8.916, 6.079], [0.54, 9.549, 12.723], [1.646, 0.236, 9.504], [5.872, 8.172, 14.373], [0.806, 8.001, 5.586], [0.138, 6.085, 7.251], [6.625, 2.439, 6.456], [4.847, 4.327, 18.125], [6.612, 0.5, 11.206], [8.99, 5.976, 9.739], [10.168, 3.725, 12.382], [9.556, 8.083, 11.183], [4.683, 8.139, 10.917], [2.778, 10.134, 8.472], [10.165, 9.607, 11.42], [1.266, 2.675, 8.362], [3.678, 4.028, 8.673], [6.469, 0.862, 6.976], [5.275, 6.642, 11.16], [4.483, 8.896, 13.909], [7.056, 2.33, 12.696], [7.447, 4.266, 8.236], [7.717, 10.283, 6.92], [4.834, 8.659, 7.685], [3.55, 8.438, 5.392], [6.537, 10.37, 9.772], [1.484, 5.181, 7.082], [7.299, 7.582, 7.67], [2.137, 3.31, 11.841], [7.92, 9.604, 9.369], [8.514, 4.108, 14.377], [5.354, 0.035, 6.051], [4.477, 8.884, 12.283], [2.321, 7.546, 6.014], [9.125, 0.406, 11.517], [6.396, 0.556, 16.168], [3.331, 4.525, 22.52], [5.776, 8.019, 22.568], [2.368, 10.241, 16.481], [6.096, 6.267, 20.756], [7.213, 1.019, 21.036], [2.042, 8.083, 18.896], [3.375, 6.264, 20.559], [-0.025, 0.503, 15.424], [2.566, 6.191, 17.045], [8.63, 9.767, 20.559], [7.213, 4.518, 21.042], [8.584, 8.019, 22.516], [3.33, 1.02, 22.511], [1.964, 8.016, 21.037], [5.771, 1.015, 22.56], [0.978, 6.284, 18.215], [4.562, 10.426, 14.388], [9.761, 5.1, 18.655], [9.226, 9.658, 18.654], [0.416, 8.049, 15.0], [8.577, 1.021, 22.512], [2.164, 1.134, 18.847], [8.386, 0.541, 15.501], [9.878, 6.267, 22.145], [7.439, 8.323, 18.801], [1.964, 4.518, 21.042], [4.629, 9.765, 22.139], [6.095, 2.769, 20.753], [0.85, 9.768, 20.758], [4.404, 6.532, 17.477], [3.028, 8.412, 14.354], [5.775, 4.514, 22.571], [8.259, 4.633, 16.714], [8.623, 2.772, 20.559], [4.627, 6.266, 22.147], [1.961, 1.019, 21.04], [3.374, 2.775, 20.561], [8.402, 6.625, 17.599], [7.216, 8.017, 21.041], [3.293, 3.02, 18.481], [0.845, 6.266, 20.75], [0.254, 3.19, 17.092], [9.974, 7.836, 18.426], [7.853, 0.063, 13.689], [9.122, 3.29, 18.235], [8.582, 4.525, 22.517], [3.377, 9.765, 20.555], [0.844, 2.768, 20.75], [4.62, 0.666, 17.947], [4.686, 8.53, 17.841], [2.038, 4.443, 18.929], [8.356, 2.457, 16.131], [1.012, 1.427, 16.934], [10.044, 0.949, 18.243], [9.876, 9.766, 22.146], [3.087, 9.75, 18.325], [0.526, 8.015, 22.567], [0.52, 1.019, 22.569], [4.626, 2.768, 22.146], [7.421, 0.696, 18.932], [0.524, 4.515, 22.567], [7.147, 3.942, 18.879], [3.333, 8.018, 22.51], [6.35, 9.956, 17.876], [9.875, 2.768, 22.144], [1.456, 9.672, 14.455], [2.942, 2.407, 16.622], [4.508, 1.222, 15.792], [6.1, 9.766, 20.748], [8.623, 6.269, 20.559], [6.224, 7.241, 15.331], [7.458, 7.201, 15.901], [6.415, 6.014, 18.101], [5.184, 6.431, 15.744], [6.178, 4.697, 18.336], [10.301, 6.329, 16.482], [0.117, 5.78, 14.198], [8.301, 9.632, 16.871], [8.363, 3.771, 15.69], [0.133, 6.759, 15.21]]}, "run_times": ["melt and quench of 2 cells with the learned potential PET-MAD, 64 runs (154 atoms): 2,157 to 5,452 s each on 4 vCPUs (AMD EPYC, Intel Xeon).", "r²SCAN relaxation, 128 runs (154 atoms): 102 to 802 s each on 16 vCPUs (AMD EPYC, Intel Xeon).", "HSE06 single point, 4 runs (154 atoms): 323 to 417 s each on 16 vCPUs (AMD EPYC)."]}